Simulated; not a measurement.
{"formula": "Mg2GeSe4", "space_group": "Pnma", "property": "relaxed structure and ground state", "method": {"name": "revPBE", "program": "dft", "in_general": "The crystal is relaxed with density functional theory in a plane-wave PAW code, using revPBE, a GGA functional, with spin. DFT starts from a learned potential's guess (PET-MAD or PET-OMat) where that lies near the starting structure, and from the starting structure too where the guess goes far. A few collinear magnetic orders are tried wherever a moment survives, and the relaxation keeps the starting symmetry unless such an order lowers it. All this is at 0 K, for perfectly ordered crystals, without zero-point energy, spin–orbit coupling, a Hubbard U or long-range dispersion forces."}, "values": {"volume_Å3_per_atom": 25.42, "density_g_per_cm3": 4.08, "formation_energy_eV_per_atom": -0.802, "band_gap_eV": 1.49, "least_direct_gap_eV": 1.54, "magnetic_order": "none"}, "structure": {"cell": {"a": 13.772, "b": 8.027, "c": 6.438}, "sites": [["Mg", "4a", 0, 0, 0], ["Mg", "4c", 0.2317, 0.25, 0.4993], ["Ge", "4c", 0.4115, 0.25, 0.9111], ["Se", "4c", 0.07, 0.25, 0.7489], ["Se", "4c", 0.4069, 0.25, 0.2807], ["Se", "8d", 0.1676, 0.5172, 0.2453]], "relaxed_in": "revPBE", "starting_structure": "a calculated one from the Materials Project", "before_relaxation": {"space_group": "Pnma", "cell": {"a": 13.5, "b": 7.854, "c": 6.338}, "sites": [["Mg", "4a", 0, 0, 0], ["Mg", "4c", 0.2308, 0.25, 0.4973], ["Ge", "4c", 0.4114, 0.25, 0.9104], ["Se", "4c", 0.0708, 0.25, 0.7481], ["Se", "4c", 0.4071, 0.25, 0.2784], ["Se", "8d", 0.1681, 0.5156, 0.245]]}}, "notes_on_the_results": {"notes": ["Relaxed Mg₂GeSe₄: space group Pnma, 28 atoms in the primitive cell, 25.42 Å³ per atom, 4.08 g/cm³", "Neighbours: Mg1 has 6 Se (2 at 2.75, 2 at 2.77 and 2 at 2.80 Å) [MgSe₆ octahedron, angles 83 to 97°]. Mg2 has 6 Se at 2.75 to 2.84 Å [MgSe₆ octahedron, angles 82 to 98°]. Ge has 4 Se (1 at 2.38 and 3 at 2.41 Å) [GeSe₄ tetrahedron, angles 102 to 117°]. Se1 has 1 Ge at 2.41 Å and 3 Mg at 2.75 Å. Se2 has 1 Ge at 2.38 Å and 3 Mg (2 at 2.77 and 1 at 2.79 Å). Se3 has 1 Ge at 2.41 Å and 3 Mg (1 at 2.80, 1 at 2.81 and 1 at 2.84 Å). The shortest Mg–Ge distance is 3.54 Å.", "Formation energy: −0.802 eV per atom, from hcp Mg (space group P6_3/mmc), Ge (space group Fd-3m) and trigonal Se (space group P3_121).", "Magnetism: no moments survive from a start with parallel spins.", "Band gap (revPBE): 1.49 eV, indirect, from Γ to a point near k = (0, 0, 0.33). The least direct gap is 1.54 eV, at Γ. Here k is in the reciprocal axes of the conventional cell."]}, "run_times": {"this_calculation": ["The learned potential PET-MAD, first guess at the structure, which DFT may not use (28 atoms): 11 s on 4 vCPUs (Intel Xeon).", "revPBE single point, 2 runs (28 atoms): 31 s (60 k-points) and 42 s (18 k-points, spin-polarised) on 4 vCPUs (AMD EPYC).", "revPBE relaxation (28 atoms, 18 k-points, 6 steps): 16 s on 16 vCPUs (AMD EPYC).", "revPBE single point with band energies, 2 runs (28 atoms, 18 k-points): 17 s (bands at 30 k-points) and 22 s (bands at 81 k-points) on 16 vCPUs.", "Together these used 20 vCPU-minutes."]}}